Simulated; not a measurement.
{"formula": "BaO", "space_group": "P6_3/mmc", "property": "Bader charges", "method": {"name": "r²SCAN+rVV10, with Bader's analysis of the density", "program": "our DFT code", "known_error": "In our tests on over 100 crystals, our DFT code's and VASP's mean charges of an element differed by 0.01 e in the median, and by about 0.3 e at most, in perchlorates, where our DFT code's match a calculation with all the electrons."}, "notes": ["A Bader charge is not an oxidation state: in a salt it's usually smaller, and in an alloy it also counts how the atoms share the space.", "Our own script averages the atoms' charges, and gives any maximum of the density on a bond between two like atoms of a non-metal or metalloid to those atoms.", "The remaining notes are on the crystal's structure and ground state.", "A crystal with this formula and space group has been made, but this one began from another, predicted structure, and needn't have the same arrangement of atoms.", "The gap in r²SCAN+rVV10 is typically 20 to 30% too narrow, by our tests."], "structure": {"cell": {"a": 4.519, "c": 5.553}, "sites": [["Ba", "2c", "1/3", "2/3", 0.25], ["O", "2d", "1/3", "2/3", 0.75]], "relaxed_in": "r²SCAN+rVV10", "starting_structure": "a calculated one from the Alexandria database"}, "values": {"mean_charges_e": {"Ba": 1.47, "O": -1.47}, "mean_basin_volumes_Å3": {"Ba": 28.6, "O": 20.4}}, "ground_state": {"method": "r²SCAN+rVV10", "program": "our DFT code", "energy_above_hull_meV_per_atom": 69, "magnetic_order": "none"}, "notes_on_the_results": {"notes": ["The remaining notes are on the crystal's structure and ground state.", "The crystal lies 69 meV per atom above another structure of this formula, a measured one (COD 9008599) in space group Fm-3m."]}, "run_times": {"this_property": ["Our DFT code, r²SCAN+rVV10 single point with Bader charges (4 atoms, 448 k-points): 6 s on 4 vCPUs (AMD EPYC)."]}}